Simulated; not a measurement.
{"formula": "Sn", "space_group": "I4_1/amd", "property": "optical response and colour of a metal", "method": {"name": "r²SCAN", "program": "dft", "known_error": "In our tests on 21 metals, its reflectance near 633 nm missed the measured one by 4 percentage points in the median, but by 19 to 28 in copper, TiN and AuAl₂, and in an earlier test by 38 in VN."}, "notes": ["The spectrum is that of independent particles, without local fields or spin–orbit coupling. The free electrons' damping isn't calculated, but taken as 0.1 eV. The transitions between bands are smeared by 0.1 eV, and their lifetimes, which would smooth peaks and dips, are left out.", "A reflectance is a flat surface's at normal incidence, and the colour is that of its mirror reflection in daylight. They and ε are means over polarisations. The film is free-standing and has that mean ε, and the sunlight is AM1.5G. The sphere is far smaller than the wavelength, and a value for a range is a mean over photon energy.", "The lowest plasmon is taken as the first energy at which ε₁ rises through zero with an ε₂ under 2, or under 5 if that zero is sharp. The strongest peak of energy loss can lie far higher. Over 8 eV ε₁ often grazes zero, so the plasmon can be many eV wide, and another zero could have counted. Its energy hasn't been tested against measurement.", "The remaining notes are on the crystal's structure and ground state.", "A real form can lie above another if it is made at high pressure or temperature. DFT can also misrank two forms, as r²SCAN puts rutile above anatase, and hcp Co above bcc.", "r²SCAN puts grey tin, the reference for Sn, about 0.1 eV per atom too far below white tin, the metal (against the real difference in Mehl et al., arXiv:2010.07168). So a metal's formation energy can be about 0.1 eV too high for each Sn atom, as our fit to measured intermetallics also finds, with a wide scatter. That changes its energy above the hull only where elemental Sn is a competing phase."], "caution": "The crystal's structure or ground state is in some doubt; see the notes after the results.", "structure": {"origin_choice": 2, "cell": {"a": 5.881, "c": 3.19}, "sites": [["Sn", "4a", 0, 0.75, 0.125]], "relaxed_in": "r²SCAN", "starting_structure": "a measured one from the Crystallography Open Database"}, "values": {"unscreened_plasma_energy_of_free_electrons_eV": 9.06, "least_unscreened_plasma_energy_over_polarisations_eV": 8.52, "polarisation_of_plasmon_and_onset": "none, as they are those of the mean ε", "lowest_plasmon_eV": 13.77, "interband_onset_eV": null, "reflectance_percent": {"450 nm": 86, "550 nm": 85, "633 nm": 83, "650 nm": 82}, "permittivity_at_633_nm": {"ε1": -36, "ε2": 29}, "interband_ε2": {"0.5 eV": 22, "0.75 eV": 23, "1 eV": 41, "1.25 eV": 77, "1.5 eV": 46, "2 eV": 26, "3 eV": 5.6, "5 eV": 4.2}, "plasmonic_quality_−ε1/ε2_at_633_nm": 1.2, "colour_CIELAB": {"L*": 94, "a*": -1, "b*": -1, "C*": 1}, "sunlight_absorbed_by_an_opaque_piece_percent": 17, "daylight_through_a_10_nm_film_percent": 12, "width_of_hyperbolic_range_eV": 0.0, "absorption_of_a_small_sphere_in_water_um2_per_um3": {"400 to 700 nm": 5.5, "700 to 1350 nm": 1.8}, "mean_interband_ε2_from_800_to_2500_nm": 45}, "ground_state": {"method": "r²SCAN", "program": "dft", "energy_above_hull_meV_per_atom": 126, "magnetic_order": "none"}, "notes_on_the_results": {"notes": ["The free electrons' plasma energy is 9.06 eV (9.3 across c and 8.5 along c). With the transitions between bands, the lowest plasmon lies at 13.77 eV, where the mean ε₁ rises through zero and ε₂, with the free electrons' part, is 0.19.", "Up to 8 eV, the mean ε₂ of the transitions between bands has local peaks of 80 at 1.3 eV and 9.0 at 3.8 eV. It is already over 1 at 0.3 eV, the lowest energy that is looked at, so no onset is given. A clear window, in which it stays under 1 just above the plasmon, is looked for only where the plasmon lies under 5 eV.", "At 633 nm, depending on the polarisation, it reflects 86% across c and 77% along c, a contrast of 9 points.", "Between 0.5 and 5 eV, a small sphere of it in water absorbs with its most prominent peak at 3.68 eV, where its cross-section for each volume is 45 μm² per μm³ and ε is −6.4 + 5.7i for the polarisation that absorbs most. By 5 eV that cross-section has risen further, to 84. The sphere's plasmon needs ε₁ near −3.5 and a small ε₂.", "The remaining notes are on the crystal's structure and ground state.", "Another structure of this formula, a measured one (COD 9008568) in space group Fd-3m, lies 126 meV per atom below the crystal."]}, "run_times": {"this_property": ["r²SCAN single point with independent-particle optics (2 atoms, 1,215 k-points, 16 empty bands): 90 s on 4 vCPUs (AMD EPYC)."]}}